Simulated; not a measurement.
{"formula": "TeI4", "space_group": "I4_1/amd", "property": "relaxed structure and ground state", "method": {"name": "PBE+D3", "program": "dft", "in_general": "The crystal is relaxed with density functional theory in a plane-wave PAW code, using PBE+D3, with spin. That is PBE, a GGA functional, with the D3(BJ) correction for dispersion forces. DFT starts from a learned potential's guess (PET-MAD or PET-OMat) where that lies near the starting structure, and from the starting structure too where the guess goes far. A few collinear magnetic orders are tried wherever a moment survives, and the relaxation keeps the starting symmetry unless such an order lowers it. All this is at 0 K, for perfectly ordered crystals, without zero-point energy, spin–orbit coupling or a Hubbard U.", "caveats": ["Spin–orbit coupling, which is left out, may narrow this gap. In our tests on 207 iodides, pooled over methods from PBE and r²SCAN to hybrids and G₀W₀, it took 0.2 eV off the gap in the median, and up to 0.5."]}, "structure": {"origin_choice": 2, "cell": {"a": 16.788, "c": 11.678}, "sites": [["Te", "16h", 0, 0.1106, 0.2293], ["I", "16h", 0, 0.1195, 0.5063], ["I", "16h", 0, 0.1261, -0.0083], ["I", "32i", 0.1253, 0.0003, 0.2415]], "relaxed_in": "PBE+D3", "starting_structure": "a calculated one from the Materials Project", "before_relaxation": {"space_group": "I4_1/amd", "origin_choice": 2, "cell": {"a": 17.337, "c": 12.095}, "sites": [["Te", "16h", 0, 0.1116, 0.23], ["I", "16h", 0, 0.124, 0.5014], ["I", "16h", 0, 0.1259, 0.0015], ["I", "32i", 0.1201, 0.0045, 0.2399]]}}, "values": {"volume_Å3_per_atom": 41.14, "density_g_per_cm3": 5.13, "formation_energy_eV_per_atom": -0.092, "band_gap_eV": 1.44, "least_direct_gap_eV": 1.48, "magnetic_order": "none"}, "notes_on_the_results": {"notes": ["Relaxed TeI₄: space group I4_1/amd, 40 atoms in the primitive cell, 41.14 Å³ per atom, 5.13 g/cm³", "Neighbours: Te has 6 I (3 at 2.79 to 2.81 and 3 at 3.21 to 3.24 Å). I1 has 3 Te (2 at 3.21 and 1 at 3.24 Å). I2 has 1 Te at 2.79 Å. I3 has 1 Te at 2.81 Å.", "The strongest bonds, judged by their lengths, form separate Te₄I₁₆ groups, and the shortest contact between those is I–I at 4.01 Å.", "Formation energy: −0.092 eV per atom, from trigonal Te (space group P3_121) and solid I₂ (space group Cmce).", "Magnetism: no moments survive from a start with parallel spins.", "Band gap (PBE+D3): 1.44 eV, indirect, from Γ to a point near k = (0, 0, 0.53). At their nearest, the two edges' k-points lie 0.29 Å⁻¹ apart. The least direct gap is 1.48 eV, at a point near k = (0.31, 0, 0.47). Spin–orbit coupling, which is left out, may narrow this gap. In our tests on 207 iodides, pooled over methods from PBE and r²SCAN to hybrids and G₀W₀, it took 0.2 eV off the gap in the median, and up to 0.5. Here k is in the reciprocal axes of the conventional cell."]}, "run_times": {"this_calculation": ["The learned potential PET-MAD, first guess at the structure, which DFT may not use (40 atoms): 12 s on 4 vCPUs (AMD EPYC).", "PBE+D3 single point (40 atoms, 2×2×2 k-mesh, spin-polarised): 61 s on 4 vCPUs (AMD EPYC).", "PBE+D3 relaxation, 2 runs (40 atoms): 27 s (45 k-points, 2 steps) and 35 s (2×2×2 k-mesh, 7 steps) on 16 vCPUs.", "PBE+D3 single point with band energies, 6 runs (40 atoms, 2×2×2 k-mesh): from 20 s (bands at 15 k-points) to 1.7 min (bands at 62 k-points) on 16 vCPUs, summing to 4.5 min.", "s-dftd3, D3 dispersion energies at several volumes (40 atoms): 1 s on 4 vCPUs (AMD EPYC).", "Together these used 93 vCPU-minutes."]}}